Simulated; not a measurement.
{"formula": "HgS", "space_group": "P3_221", "property": "barrier to an ion's migration", "of": {"ion": "Hg", "charge": 2, "mechanism": "vacancy", "path": "the easiest"}, "method": {"name": "HSE06 in a supercell, on paths from nudged elastic bands in the learned potential PET-MAD", "program": "The DFT code, with UPET 0.3.1 and ASE 3.30 for the paths", "known_error": "In our tests on 21 barriers of charged defects in insulators, nearly all of them vacancies, HSE06 missed the measured one by 0.16 eV on average and was too low in 17, where r²SCAN missed by 0.13 eV."}, "notes": ["The barrier is the least energy, above the lowest form of one isolated vacancy, at which the hops that were found join into an endless path. The energy to make the vacancy, its binding to other defects, and zero-point motion are left out.", "The potential's own values and the size corrections come from structures that the learned potential PET-MAD relaxed and DFT didn't. The potential was trained on r²SCAN, and has no notion of charge.", "Each energy has its own size correction, for the strain between the defect and its periodic copies, which the potential finds in a cell of 324 atoms. By a sum over point charges, the charge's interaction with its copies makes the barrier too high by about 0.6 eV divided by the static permittivity, which wasn't calculated.", "HSE06 samples the supercell's whole zone with one special k-point.", "The limiting hop is that of DFT's path, and needn't be the one that sets the potential's own barrier.", "Fixed settings of the search for hops, unless a run says otherwise: BFGS relaxes the defect's forms to 0.015 eV/Å or for 150 steps, whichever comes first. A band starts with 5 to 9 images between its ends, and has springs of 1 eV/Å² and the improved tangent. FIRE moves it to 0.3 eV/Å or for 25 steps, and then, with its top image climbing and looser limits for the others, to 0.04 eV/Å or for 80 steps. A band that passes a resting place is split there. A top image that hasn't settled is then moved on its own, by BFGS. A hop is given up if its ends relax to other places, if over 0.12 eV/Å is left on its top image, or if an atom jumps over 2.2 Å between images. In a larger cell BFGS relaxes each form and saddle to 0.01 eV/Å or for 110 steps, with a saddle kept from moving along its band. Any band still running 120 minutes into the search is stopped, and so is any relaxation at 180 minutes.", "The values leave out spin–orbit coupling.", "The remaining notes are on the crystal's structure and ground state.", "The gap in r²SCAN+rVV10 is typically 20 to 30% too narrow, by our tests."], "caution": "Some of these results are doubtful; see the notes after them.", "values": {"barrier_eV": 0.6, "path_crosses_the_crystal": "along c", "hops_calculated_in_DFT": [{"between": "two Hg sites", "length_Å": 3.75, "saddle_above_the_lowest_form_eV": 0.6}, {"between": "two Hg sites", "length_Å": 4.12, "saddle_above_the_lowest_form_eV": 0.71}], "neighbours_of_the_moving_ion": {"at_the_limiting_saddle": "2 S at 2.34 to 2.40 Å", "nearest_other_atom_there": "S at 3.08 Å", "nearest_S_there_had_they_not_moved": "2.14 to 2.20 Å", "nearest_S_when_it_is_on_its_lattice_site": "2 at 2.39 Å"}, "size_correction_in_the_barrier_eV": 0.04, "by_the_learned_potential_alone": {"barrier_eV": 0.7, "energies_along_the_limiting_hop_without_size_correction_eV": [0.0, 0.12, 0.49, 0.7, 0.67, 0.7, 0.53, 0.14, 0.0], "limiting_hop_bows_by_Å": 0.5}}, "structure": {"cell": {"a": 4.161, "c": 9.534}, "sites": [["Hg", "3a", 0.2768, 0, "2/3"], ["S", "3b", 0.5076, 0, "1/6"]], "relaxed_in": "r²SCAN+rVV10", "starting_structure": "a measured one from the Crystallography Open Database"}, "ground_state": {"method": "r²SCAN+rVV10", "program": "dft", "energy_above_hull_meV_per_atom": 0, "magnetic_order": "none"}, "notes_on_the_results": {"notes": ["The supercell has 54 atoms and repeats every 12.0 Å, with the crystal's lattice held. The vacancy is made by removing Hg²⁺, against a uniform background charge, so no polaron goes with it. The lattice is r²SCAN+rVV10's, and HSE06's own could give another barrier. Nothing is added to HSE06 for the dispersion forces that the ground state's method has. The potential has no notion of charge, so its own energies may be those of another charge.", "In the potential, and before any correction for the cell's size, the limiting hop has a resting place on the way, 0.04 eV below the saddle.", "For comparison, r²SCAN+rVV10 by the DFT code puts the limiting saddle 0.58 eV above the same form of the vacancy, with the same correction for the cell's size, where HSE06 has 0.60.", "On the vacancy as r²SCAN+rVV10 had relaxed it, HSE06 found forces of 0.12 eV/Å (rms), and took 1 step, which moved atoms by up to 0.05 Å. On the saddle as r²SCAN+rVV10 had relaxed it, HSE06 found forces of 0.12 eV/Å (rms), and took 2 steps, which moved atoms by up to 0.08 Å.", "The estimated force constants at the limiting saddle (the potential's, updated by DFT's forces) had a second negative curvature, so it was pushed along that mode and relaxed again in the semilocal functional. That moved the hopping Hg by 0.12 Å and other atoms by up to 0.57 Å, and lowered it by 0.07 eV, and HSE06 started from there. The path down from the new saddle wasn't followed, and any size correction is that of the potential's own saddle. In the potential this hop has a second hump of about the same height, which DFT didn't calculate, so the barrier may be higher.", "The defect's lowest form was pushed along its own softest mode and relaxed to the same limit, in the semilocal functional, which didn't lower it, so it was left as it was.", "HSE06's barrier was sought only for the easiest path. In the semilocal functional, the easiest path takes 0.58 eV, and joining hops into one network in all three directions takes 0.70 eV, by a calculation that rests partly on structures which only the potential relaxed.", "To the potential this lattice is squeezed, with a mean pressure of 1.2 GPa, which can shift its own values.", "In the supercell the potential has 0.68 eV for the saddle that limits its own easiest path, and on the same structures, with no atom moved, a second potential, PET-OMat, has 0.62 eV.", "The search follows a limited number of forms and hops, and can miss a lower path. Of 5 candidate hops, 4 were followed to a saddle.", "Fixed settings of DFT's correction of a hop: it takes up to 10 quasi-Newton steps, which start from the potential's force constants and move no atom over 0.2 Å. They end once the next is predicted to change the energy by under 0.02 eV, or 0.06 after the last that is allowed, and that change is added. A saddle whose first forces reach 0.15 eV/Å (rms) is also tested by a step off it, if any step is left. HSE06 takes its own such steps after the semilocal functional's, from that one's geometry and force constants wherever it has settled the cell. If a saddle's estimated force constants, after its steps in the semilocal functional, have a curvature under −0.1 eV/Å² besides the hop's own, the atoms are pushed along that mode, by 0.15 Å, and again along the softest sideways mode for as long as its estimated curvature is negative, and relaxed for up to 15 more steps, until the next is predicted to change the energy by under 0.005 eV. The new saddle is kept if it converges with much the same unstable mode and moments, hasn't slid along the hop, and lies over 0.015 eV lower. If one is kept, the defect's lowest form is pushed along its softest mode and relaxed likewise, and is also replaced if it ends that much lower."]}, "run_times": {"this_property": ["HSE06 single point, 11 runs: from 10 s (6 atoms, 50 k-points) to 2.6 min (53 atoms, 1 k-point, charged cell) on 16 vCPUs, summing to 13 min.", "The learned potential PET-MAD, relaxations and nudged elastic bands for a vacancy's hops (53 atoms, at least 4 paths, minima and saddles relaxed again with 323 atoms): 6.3 min on 16 vCPUs (AMD EPYC).", "The learned potential PET-MAD, finite-difference Hessian to precondition DFT's steps, 3 runs (53 atoms): 39 to 48 s each on 4 vCPUs (AMD EPYC), summing to 2.2 min.", "r²SCAN+rVV10 single point, 16 runs (53 atoms, 1 k-point, charged cell): 23 to 73 s each on 4 vCPUs (Intel Xeon), summing to 12 min.", "Together these used 6.1 vCPU-hours."]}}